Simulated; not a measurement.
{"formula": "NaTl2Al3F12", "space_group": "R-3m", "property": "relaxed structure and formation energy", "method": {"name": "r²SCAN", "program": "our DFT code", "known_error": "On oxides and halides in our tests, it missed measured formation enthalpies by 0.07 eV per atom and volumes by 1% on average. Its competing phases and elements may have used any of our builds. Put on one zero, their energies agreed within 0.13 meV per atom in nine of ten, but about one magnetic run in fifty ended in another state."}, "notes": ["A learned potential took the relaxation's first steps, and DFT finished it. No distortion of lower symmetry was looked for, except any that an order of spins or orbitals brings, so the crystal may be unstable against one.", "The values with spin–orbit coupling rest on a further run, with no atom moved. All the others leave it out. In our tests on six compounds, our DFT code and VASP differed by 0.01 eV per atom on average in the coupling's effect on the formation energy.", "The hull is built from a list of measured and predicted phases of these elements, in the same method. Most of those were relaxed by a learned potential and then loosely by DFT, which in a few left the potential's cell as it was.", "Without spin–orbit coupling, which lowers free atoms of Tl, Pb, Bi and Po, the cohesive energy is too high.", "A label such as F1 counts that element's sites, in the structure's order.", "The formation energy is relative to bcc Na, hcp Tl, fcc Al and F₂ molecules.", "Without spin–orbit coupling, the gap in r²SCAN of a halide of Tl or Pb is typically about 10% too narrow.", "With spin–orbit coupling a gap in r²SCAN is usually too narrow, so it needn't be nearer the real one than the gap without."], "structure": {"cell": {"a": 7.006, "c": 17.501}, "sites": [["Na", "3a", 0, 0, 0], ["Tl", "6c", 0, 0, 0.3675], ["Al", "9d", 0.5, 0, 0.5], ["F", "18h", 0.124, 0.876, 0.1668], ["F", "18h", 0.1658, 0.8342, 0.9345]], "relaxed_in": "r²SCAN", "before_relaxation": {"source": "a calculated one from the Alexandria database", "space_group": "R-3m", "cell": {"a": 7.117, "c": 17.932}, "sites": [["Na", "3a", 0, 0, 0], ["Tl", "6c", 0, 0, 0.3643], ["Al", "9d", 0.5, 0, 0.5], ["F", "18h", 0.1239, 0.8761, 0.1673], ["F", "18h", 0.1648, 0.8352, 0.9331]]}}, "values": {"formation_energy_eV_per_atom": -3.387, "energy_above_hull_meV_per_atom": 0, "cohesive_energy_eV_per_atom": 4.86, "band_gap_eV": 6.2, "gap_is_direct": false, "least_direct_gap_eV": 6.23, "density_g_per_cm3": 4.96, "volume_Å3_per_atom": 13.78, "magnetic_order": "none", "formation_energy_with_spin_orbit_eV_per_atom": -3.365, "band_gap_with_spin_orbit_eV": 5.83, "least_direct_gap_with_spin_orbit_eV": 5.86, "dimensions_of_bonding": 3, "is_polar": false, "nearest_neighbours_Å": {"Al–F": 1.77, "Na–F": 2.32, "Tl–F": 2.68}, "neighbours": {"Na": "6 F at 2.32 Å [NaF₆ octahedron, angles 82 to 98°]", "Tl": "3 F at 2.68 Å [TlF₃ trigonal pyramid]", "Al": "6 F (2 at 1.77 and 4 at 1.82 Å) [AlF₆ octahedron]", "F1": "2 Al at 1.82 Å (149° apart)", "F2": "1 Al at 1.77 Å, 1 Na at 2.32 Å and 1 Tl at 2.68 Å"}, "shortest_distances_of_other_pairs_Å": {"Al–Al": 3.5, "Na–Al": 3.55}, "lowest_mixture_of_other_formulas": [{"formula": "TlAlF4", "space_group": "C2/c", "share_of_atoms": 0.667, "formation_energy_eV_per_atom": -3.263, "structure_is_from": "the Materials Project"}, {"formula": "Na5Al3F14", "space_group": "P4/mnc", "share_of_atoms": 0.244, "formation_energy_eV_per_atom": -3.521, "structure_is_from": "the Materials Project"}, {"formula": "AlF3", "space_group": "R-3c", "share_of_atoms": 0.089, "formation_energy_eV_per_atom": -3.87, "structure_is_from": "the Materials Project"}], "energy_above_that_mixture_meV_per_atom": -7}, "notes_on_the_results": {"notes": ["Through its 6 F, Na shares corners with 6 Tl and 6 Al. Through its 3 F, Tl shares corners with 3 Na and 3 Al. Through its 6 F, Al shares corners with 2 Na, 2 Tl and 4 Al (Al–F–Al 149°).", "Another structure of this formula, one built by analogy with a form of K₂NaAl₃F₁₂, in space group P2_1/m, lies 3 meV per atom below the crystal, which counts as a tie, and its volume is about 2% smaller.", "No moments survive from a start with parallel spins.", "The band gap is indirect, from the zone-boundary point k = (0.5, 0, 0.5) to a point near k = (0.32, 0.32, 0). The least direct gap lies at a point near k = (0.36, 0.27, 0.12). Here k is in the reciprocal axes of the conventional cell."]}, "run_times": {"relaxation_and_ground_state": ["The learned potential PET-MAD, first guess at the structure, which DFT may not use (18 atoms): 18 s on 4 vCPUs (AMD EPYC).", "Our DFT code, r²SCAN single point, 2 runs (18 atoms): 4 s (3×3×3 k-mesh) and 8 s (50 k-points, spin-polarised) on 4 vCPUs (AMD EPYC).", "Our DFT code, r²SCAN relaxation (18 atoms, 50 k-points, 6 steps): 8 s on 4 vCPUs (AMD EPYC).", "Our DFT code, r²SCAN relaxation (18 atoms, 196 k-points, 2 steps): 12 s on 16 vCPUs (Intel Xeon).", "Our DFT code, r²SCAN single point with band energies, 3 runs (18 atoms, 50 k-points): from 6 s (bands at 15 k-points) to 10 s (bands at 34 k-points) on 4 vCPUs (AMD EPYC), summing to 22 s.", "Our DFT code, r²SCAN+SOC single point with band energies, 2 runs (18 atoms, 3×3×3 k-mesh): 10 s (bands at 12 k-points) and 10 s (with a search for the band edges over many further k-points) on 16 vCPUs (Intel Xeon).", "Together these used 13 vCPU-minutes."]}}